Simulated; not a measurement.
{"formula": "Ba2RhO4", "space_group": "I4/mmm", "property": "surface energy and work function", "of": {"face": "(1 0 1)", "termination": "half a plane of O, with Ba at 0.55 Å beneath it as cut"}, "method": {"name": "r²SCAN on a slab", "program": "dft", "known_error": "In our r²SCAN tests on four faces of Fe and Ni, work functions were 0.25 to 1.0 eV too low, and Fe's mean surface energy matched measurement; other magnets' are untested."}, "notes": ["The slab was started in the crystal's magnetic order, and no other was tried at the face.", "The surface stress is rough: in our test on one face of a metal, it went from 0.8 to 1.9 N/m with the mesh and the thickness.", "The moments are sizes, for each element's outermost atoms, however deep those lie. Each is within a sphere whose radius is about 0.4 of its atom's shortest bond, so a change in that bond at the face changes the value by that alone.", "The cut leaves half of one plane on each side, and a face that ends in a whole plane can have very different values.", "The cut breaks 28.7 Ba–O (2.78 to 2.83 Å) and 3.6 Rh–O (2.00 Å) bonds per nm², for the two new faces together.", "The slab is bare and stoichiometric. A learned potential (PET-OMat) chose its cut and starting positions, from which r²SCAN relaxed it. A reconstruction may have been missed, and no other thickness was tried.", "The remaining notes are on the crystal's structure and ground state.", "Without a U, r²SCAN can turn an insulating oxide or halide with moments into a metal.", "r²SCAN can give a metal moments that are too large, or that the real one lacks, and can choose the wrong order."], "caution": "The crystal's structure or ground state is in some doubt; see the notes after the results.", "values": {"surface_energy_J_per_m2": 1.09, "work_function_eV": 3.01, "tensile_surface_stress_averaged_over_directions_N_per_m": 1.6, "outer_atoms_move_out_from_slab_middle_A": {"O": 0.01}, "moment_within_spheres_of_topmost_atoms_μB": {"Rh": {"least": 0.71, "greatest": 1.04}}, "their_moment_within_spheres_in_the_crystal_μB": {"Rh": 0.59}}, "structure": {"cell": {"a": 4.005, "c": 13.319}, "sites": [["Ba", "4e", 0, 0, 0.3556], ["Rh", "2a", 0, 0, 0], ["O", "4c", 0, 0.5, 0], ["O", "4e", 0, 0, 0.1538]], "relaxed_in": "r²SCAN", "starting_structure": "a calculated one, made by putting other elements into a structure from the Materials Project or the Crystallography Open Database and relaxing it with the learned potential PET-OMat", "slab": {"atoms": 42, "thickness_A": 11.5, "surface_cell": {"a": 7.24, "b": 8.01, "gamma": 73.9}}}, "ground_state": {"method": "r²SCAN", "program": "dft", "energy_above_hull_meV_per_atom": 10, "magnetic_order": "ferromagnetic", "kind_of_order_is_decided_in_this_method": false}, "notes_on_the_results": {"notes": ["Another cut of this face gives 1.16 J/m², as the mean of its two sides.", "Another cut of this face gives 1.04 J/m², as the mean of its two sides.", "The remaining notes are on the crystal's structure and ground state.", "The magnetic order is undecided, since the lowest states are too close to rank with confidence.", "The ground state leaves out spin–orbit coupling, which is strong on Rh, and can change or remove the moments, and with them the order and any gap."]}, "run_times": {"this_property": ["The learned potential PET-OMat, first guess at the structure, which DFT may not use (7 atoms): 10 s on 4 vCPUs (Intel Xeon).", "The learned potential PET-OMat, screening and relaxations of candidate slabs, 3 runs (at most 96 atoms): from 42 s (1 face) to 3.2 min (13 faces) on 16 vCPUs, summing to 4.8 min.", "r²SCAN relaxation in a fixed cell, 5 runs (spin-polarised, cell with vacuum): from 18 s (14 atoms, 81 k-points, 4 steps) to 3.6 min (42 atoms, 25 k-points, 8 steps) on 16 vCPUs (AMD EPYC), summing to 9.2 min.", "r²SCAN single point, 9 runs (spin-polarised): from 20 s (14 atoms, 196 k-points, cell with vacuum) to 3.5 min (42 atoms, 56 k-points, cell with vacuum) on 16 vCPUs (AMD EPYC), summing to 12 min.", "r²SCAN single point with band energies (28 atoms, 100 k-points, bands at 26 k-points, spin-polarised, cell with vacuum): 2.5 min on 16 vCPUs (AMD EPYC).", "Together these used 7.7 vCPU-hours.", "These runs were for 5 cuts of its faces together."]}}